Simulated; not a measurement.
{"formula": "FrCa2Ta3O10", "space_group": "P4/mmm", "property": "spin–orbit splittings at the band edges", "method": {"name": "r²SCAN with spin–orbit coupling", "program": "dft", "known_error": "In our tests on 11 semiconductors with no atom heavier than tellurium, r²SCAN's split-off energies were typically 5% under the measured ones (in Carrier and Wei, arXiv:cond-mat/0403409), while its gaps are usually too narrow, and its spin splittings have had only one test against measurement (Sakano et al., arXiv:1205.3005)."}, "notes": ["The bands, and so the gap, were made self-consistent with spin–orbit coupling, with no atom moved.", "The crystal has an inversion, which with time reversal keeps every level twofold, so no band's spins are split.", "Coordinates of k are in the reciprocal axes of the conventional cell.", "The remaining notes are on the crystal's structure and ground state.", "Nearly all the compounds of Fr from which the hull is built are copies of like elements' compounds, so a missing competing phase is likelier than usual.", "The gap in r²SCAN is typically 20 to 30% too narrow, by our tests."], "values": {"r²SCAN_gap_without_the_coupling_eV": 2.69, "r²SCAN_gap_with_the_coupling_eV": 2.67, "valence_top_at": "A", "conduction_bottom_at": "near k = (0, 0, 0.07)", "valence_spin_splitting_meV": 0, "valence_spin_splitting_coefficient_α_eV_Å": 0, "conduction_spin_splitting_meV": 0, "conduction_spin_splitting_coefficient_α_eV_Å": 0}, "structure": {"cell": {"a": 3.917, "c": 15.427}, "sites": [["Fr", "1a", 0, 0, 0], ["Ca", "2g", 0, 0, 0.3532], ["Ta", "1d", 0.5, 0.5, 0.5], ["Ta", "2h", 0.5, 0.5, 0.226], ["O", "2e", 0, 0.5, 0.5], ["O", "2h", 0.5, 0.5, 0.1107], ["O", "2h", 0.5, 0.5, 0.3737], ["O", "4i", 0, 0.5, 0.2531]], "relaxed_in": "r²SCAN", "starting_structure": "a guess, made by putting other elements into another crystal's structure, with its cell estimated from like compounds, by learned potentials and a fit to DFT's volumes"}, "ground_state": {"method": "r²SCAN", "program": "dft", "energy_above_hull_meV_per_atom": 31, "magnetic_order": "none"}, "notes_on_the_results": {"notes": ["Without the coupling, neither edge is a threefold level that lies clear of the other bands, so no split-off energy is given."]}, "run_times": {"this_property": ["r²SCAN+SOC single point with band energies (16 atoms, 36 k-points, with a search for the band edges over many further k-points): 97 s on 16 vCPUs (AMD EPYC)."]}}